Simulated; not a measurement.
{"formula": "Ca3Ni2Ge3", "space_group": "Cmcm", "property": "relaxed structure and formation energy", "method": {"name": "r²SCAN", "program": "dft", "known_error": "On alloys and other crystals with few anions or none in our tests, it missed measured formation enthalpies by 0.05 eV per atom and volumes by 1.5% on average. Its competing phases and elements may have used any of our builds. Put on one zero, their energies agreed within 0.13 meV per atom in nine of ten, but about one magnetic run in fifty ended in another state."}, "notes": ["A learned potential took the relaxation's first steps, and DFT finished it. No distortion of lower symmetry was looked for, except any that an order of spins or orbitals brings, so the crystal may be unstable against one.", "The hull is built from a list of measured and predicted phases of these elements, in the same method. Most of those were relaxed by a learned potential and then loosely by DFT, which in a few left the potential's cell as it was.", "In our tests the cohesive energies of 22 transition metals missed by 0.4 eV per atom on average, and a compound carries its elements' errors in proportion.", "The states at the Fermi level are averaged over about 0.1 eV.", "A label such as Ca1 counts that element's sites, in the structure's order.", "The formation energy is relative to fcc Ca, ferromagnetic fcc Ni and diamond Ge.", "Our list of phases has no other structure of this formula, so none was compared."], "structure": {"cell": {"a": 4.211, "b": 10.673, "c": 14.119}, "sites": [["Ca", "4c", 0, 0.1332, 0.25], ["Ca", "8f", 0, 0.4213, 0.1097], ["Ni", "8f", 0, 0.2869, 0.5954], ["Ge", "4c", 0, 0.8285, 0.25], ["Ge", "8f", 0, 0.139, 0.0391]], "relaxed_in": "r²SCAN", "before_relaxation": {"source": "a calculated one from the Alexandria database", "space_group": "Cmcm", "cell": {"a": 4.257, "b": 10.657, "c": 14.257}, "sites": [["Ca", "4c", 0, 0.1318, 0.25], ["Ca", "8f", 0, 0.421, 0.1104], ["Ni", "8f", 0, 0.2878, 0.596], ["Ge", "4c", 0, 0.8278, 0.25], ["Ge", "8f", 0, 0.1372, 0.0384]]}}, "values": {"formation_energy_eV_per_atom": -0.592, "energy_above_hull_meV_per_atom": 36, "cohesive_energy_eV_per_atom": 3.99, "band_gap_eV": 0.0, "states_at_fermi_level_per_eV_per_atom": 0.65, "unenhanced_sommerfeld_coefficient_mJ_per_K2_per_mol_of_atoms": 1.52, "density_g_per_cm3": 4.77, "volume_Å3_per_atom": 19.83, "magnetic_order": "none", "dimensions_of_bonding": 3, "is_polar": false, "nearest_neighbours_Å": {"Ni–Ge": 2.39, "Ca–Ge": 2.96}, "neighbours": {"Ca1": "5 Ge (2 at 2.96, 2 at 2.98 and 1 at 3.25 Å), 4 Ni at 3.15 Å and 6 Ca (2 at 3.66 and 4 at 3.67 Å)", "Ca2": "7 Ge at 3.04 to 3.29 Å, 4 Ni (2 at 3.07, 1 at 3.12 and 1 at 3.23 Å) and 4 Ca (1 at 3.52, 1 at 3.66 and 2 at 3.67 Å)", "Ni": "4 Ge (2 at 2.39, 1 at 2.47 and 1 at 2.51 Å) and 6 Ca at 3.07 to 3.23 Å", "Ge1": "2 Ni at 2.51 Å (121° apart) and 7 Ca (2 at 2.96, 4 at 3.06 and 1 at 3.25 Å)", "Ge2": "3 Ni (2 at 2.39 and 1 at 2.47 Å), 6 Ca at 2.98 to 3.29 Å and 1 Ge at 3.17 Å"}, "shortest_distances_of_other_pairs_Å": {"Ni–Ni": 3.51}, "lowest_mixture_of_other_formulas": [{"formula": "CaNiGe", "space_group": "P2_1/c", "share_of_atoms": 0.75, "formation_energy_eV_per_atom": -0.585, "structure_is_from": "Alexandria"}, {"formula": "CaGe", "space_group": "Cmcm", "share_of_atoms": 0.25, "formation_energy_eV_per_atom": -0.757, "structure_is_from": "the Materials Project"}], "energy_above_that_mixture_meV_per_atom": 36}, "notes_on_the_results": {"notes": ["The relaxed crystal is itself among the listed phases, one from Alexandria.", "No lower state came from starting with parallel or opposed spins."]}, "run_times": {"relaxation_and_ground_state": ["The learned potential PET-OMat, first guess at the structure, which DFT may not use (16 atoms): 10 s on 4 vCPUs (AMD EPYC).", "r²SCAN single point, 3 runs (16 atoms): from 11 s (120 k-points, light settings) to 23 s (180 k-points, light settings) on 4 vCPUs (AMD EPYC), summing to 56 s.", "r²SCAN single point, 9 runs: from 11 s (16 atoms, 120 k-points, spin-polarised, light settings) to 32 s (32 atoms, 90 k-points, spin-polarised, light settings) on 16 vCPUs (AMD EPYC), summing to 2.7 min.", "r²SCAN relaxation (16 atoms, 180 k-points, 6 steps): 21 s on 16 vCPUs (AMD EPYC).", "r²SCAN single point with band energies (16 atoms, 180 k-points, bands at 150 k-points): 28 s on 16 vCPUs (AMD EPYC).", "Together these used 61 vCPU-minutes."]}}